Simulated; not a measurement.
{"formula": "TlMnIO6", "space_group": "P312", "property": "orbital make-up of the electronic states", "method": {"name": "r²SCAN, with Löwdin's projections of the states", "program": "our DFT code", "known_error": "In our tests on 61 crystals, our DFT code and VASP agreed within 0.05 eV on a centre and 1 point on a share nine times in ten, but another choice of orbitals often changes a share by 10 to 60% of itself, and typically moves a centre by 0.1 eV, or by 0.3 for an early metal's d and 0.7 for a metal's p."}, "notes": ["Our DFT code projects the states on free atoms' orbitals, made orthogonal by Löwdin's method, and our own script averages over energy, so counts and shares are approximate.", "A shell's centre is the mean energy of the middle 80% of its filled states, over all its element's atoms, and its marks are the means around their 10% and 90% points. Its count includes its share of the bonds, so a formally empty shell has one too.", "What a shell has below the lowest energy that is counted, as in the 2s bands of N, O and F, is left out, so its count can be short.", "Energies are from the valence-band top, and states are counted down to −12 eV, or −17 for Tl 6s. A shell may have gaps between its marks, so its centre is a mean and needn't be a level. Weight in a distant band can pull a mark far out, and the centre too.", "The shares of the highest filled and the lowest empty state are means over any states that are degenerate with them. Those within 0.3 eV can differ, since a flatter band nearby can outweigh that state.", "The rest of the states lies in shells that aren't named, such as most elements' outer s, or in no orbital, as between the atoms. Most metals' empty p shells aren't projected on, so their neighbours' counts and shares take in part of that weight.", "These states are calculated without spin–orbit coupling, which would split I 5p and Tl 6p.", "The remaining notes are on the crystal's structure and ground state.", "r²SCAN can choose the wrong magnetic order, or give one to a crystal that really has none."], "caution": "The crystal's structure or ground state is in some doubt; see the notes after the results.", "values": {"filled_shells": {"Tl 6s": {"electrons_per_atom": 1.9, "centre_eV": -2.16, "lower_mark_eV": -4.9, "upper_mark_eV": -0.4}, "Tl 6p": {"electrons_per_atom": 0.4, "centre_eV": -3.34, "lower_mark_eV": -6.7, "upper_mark_eV": -1.5}, "Mn 3d": {"electrons_per_atom": 4.8, "centre_eV": -3.34, "lower_mark_eV": -5.9, "upper_mark_eV": -0.9}, "I 5p": {"electrons_per_atom": 1.5, "centre_eV": -6.77, "lower_mark_eV": -7.1, "upper_mark_eV": -4.4}, "O 2p": {"electrons_per_atom": 4.9, "centre_eV": -3.15, "lower_mark_eV": -6.5, "upper_mark_eV": -1.2}}, "shares_within_0.3_eV_of_the_valence_band_top_percent": {"O 2p": 53, "Tl 6s": 40, "Mn 3d": 3, "the rest": 3}, "shares_within_0.3_eV_of_the_conduction_band_bottom_percent": {"Mn 3d": 60, "O 2p": 25, "Tl 6p": 1, "I 5p": 1, "the rest": 13}, "shares_of_the_highest_filled_state_percent": {"O 2p": 56, "Tl 6s": 41, "the rest": 3}, "shares_of_the_lowest_empty_state_percent": {"Mn 3d": 55, "O 2p": 25, "Tl 6p": 3, "the rest": 17}}, "structure": {"cell": {"a": 5.035, "c": 6.309}, "sites": [["Tl", "1a", 0, 0, 0], ["Mn", "1d", "1/3", "2/3", 0.5], ["I", "1f", "2/3", "1/3", 0.5], ["O", "6l", 0.3805, 0.0014, 0.6681]], "relaxed_in": "r²SCAN", "starting_structure": "a calculated one, made by putting other elements into a structure from the Materials Project or the Crystallography Open Database and relaxing it with the learned potential PET-OMat"}, "ground_state": {"method": "r²SCAN", "program": "our DFT code", "energy_above_hull_meV_per_atom": 25, "magnetic_order": "antiferromagnetic"}, "notes_on_the_results": {"notes": ["The remaining notes are on the crystal's structure and ground state.", "Without a U, the gap in r²SCAN of a compound with moments on an open d shell can be several times too narrow."]}, "run_times": {"this_property": ["Our DFT code, r²SCAN single point with density of states (18 atoms, 96 k-points, 768-point k-mesh for the density of states, spin-polarised): 2.2 min on 16 vCPUs (Intel Xeon)."]}}